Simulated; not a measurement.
{"formula": "K2Ti8O17", "space_group": "C2/m", "property": "refractive index and optical absorption", "method": {"name": "r²SCAN by independent particles, moved to HSE06's gap, without excitons, local fields, phonons or spin–orbit coupling", "program": "dft", "known_error": "In our tests on 54 crystals with direct gaps over 1.2 eV, it missed the refractive index measured below the gap by 3% on average, while Abbe numbers were about a quarter too high, and absorption near the edge was often only half the measured."}, "notes": ["The onsets share the error of HSE06's gap. In our tests on 35 oxides of early transition metals to which it gave over 4 eV, HSE06's gap was always wider than the measured one, mostly an edge of absorption, by 1.0 eV on average.", "Coordinates of k are in the reciprocal axes of the conventional cell.", "The remaining notes are on the crystal's structure and ground state.", "In a wide-gap oxide of Ti, V, Nb, Ta, Mo or W, the gap in r²SCAN is typically 0 to 15% below the measured edge of absorption, by our tests."], "values": {"refractive_index_at_long_wavelengths": 2.07, "electronic_permittivity": 4.3, "refractive_index_at_589_nm": 2.14, "refractive_index_at_589_nm_by_polarisation": {"along a": 2.07, "along b": 2.1, "perpendicular to the ab plane": 2.25}, "birefringence_at_long_wavelengths": 0.161, "birefringence_at_589_nm": 0.179, "abbe_number": 23, "onset_of_direct_absorption_at_1_per_μm_eV": 4.58, "onset_above_band_gap_eV": 0.07, "onset_of_direct_absorption_at_10_per_μm_eV": 4.87, "direct_absorption_at_589_nm_per_μm": 0, "efficiency_of_an_ideal_solar_cell_0.5_μm_thick_by_direct_absorption_percent": 0.0}, "structure": {"cell": {"a": 15.752, "b": 3.768, "c": 12.03, "beta": 96.04}, "sites": [["K", "4i", 0.446, 0, 0.1959], ["Ti", "4i", 0.1104, 0, 0.0699], ["Ti", "4i", 0.1522, 0, 0.3272], ["Ti", "4i", 0.1941, 0, 0.5757], ["Ti", "4i", 0.241, 0, 0.8314], ["O", "2a", 0, 0, 0], ["O", "4i", 0.0666, 0, 0.2168], ["O", "4i", 0.108, 0, 0.461], ["O", "4i", 0.1513, 0, 0.7092], ["O", "4i", 0.1693, 0, 0.9344], ["O", "4i", 0.229, 0, 0.1813], ["O", "4i", 0.2722, 0, 0.4325], ["O", "4i", 0.313, 0, 0.6782], ["O", "4i", 0.3615, 0, 0.9161]], "relaxed_in": "r²SCAN", "starting_structure": "a calculated one from the Materials Project"}, "ground_state": {"method": "r²SCAN", "program": "dft", "energy_above_hull_meV_per_atom": 14, "magnetic_order": "none"}, "notes_on_the_results": {"notes": ["Every transition is moved up by 1.20 eV, which makes the least direct gap 4.54 eV, as in HSE06. The band gap in HSE06 is 4.52 eV, and without phonons nothing is absorbed between the two.", "The transition across r²SCAN's least direct gap, at the zone-boundary point k = (0.5, 0.5, 0), is weak: its Kane energy 2|p|²/m is 0.03 eV, as a mean over polarisations. The first transition at that point whose mean Kane energy is 1 eV or more lies 1.31 eV higher.", "Some polarisation reaches 1 per μm at 4.56 eV, and at 4.78 eV all of them do, a spread of 0.22 eV. The first polarisation lies nearly perpendicular to the bc plane and the last nearly perpendicular to the ab plane, 72° apart.", "Up to 12 eV, the mean ε₂, smoothed by 0.1 eV, has peaks of 6.9 at 6.4 eV and 5.8 at 9.2 eV."]}, "run_times": {"this_property": ["HSE06 single point with band energies (27 atoms, 25 k-points, bands at 9 k-points): 47 s on 16 vCPUs (Intel Xeon).", "r²SCAN single point with independent-particle optics (27 atoms, 60 k-points, 226 bands, k·p interpolation between the k-points): 59 s on 16 vCPUs (Intel Xeon).", "r²SCAN single point with independent-particle optics (27 atoms, 60 k-points, 1 k-point for the optics, 82 empty bands): 22 s on 16 vCPUs (Intel Xeon).", "Together these used 34 vCPU-minutes."]}}